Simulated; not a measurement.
{"property": "XPS core-level shifts at a defect", "host": "bulk 2H-WSe₂", "formula": "WSe2", "space_group": "P6_3/mmc", "defect": "Mo on a site of W next to a vacancy of Se", "symbol": "Mo_W–v_Se(0)", "charge": 0, "series": ["Core-level shifts of Mo in bulk 2H-WSe₂", "Core-level shifts of the host's atoms around a guest on a site of W next to a vacancy of Se in bulk 2H-WSe₂"], "method": "Every value is calculated by DFT, and not measured, in the plane-wave PAW program VASP 6.6.1. The cell has 120 sites, on the measured lattice (Schutte et al., Journal of Solid State Chemistry, 1987, doi:10.1016/0022-4596(87)90057-0), with one mean-value k-point, a cutoff of 320 eV and the PAW files Mo_sv, Se_GW and W_sv. The start is the lowest state of this charge in an earlier search of many sites, shapes and spins, in r²SCAN and HSE06. Its relaxation is in the meta-GGA r²SCAN, as a closed shell. That state's bonds, charges and core levels are used to choose at most three atoms, within 5.5 Å of the defect. On that structure, r²SCAN, the screened hybrid HSE06 and the GGA PBEsol give each one's binding energy as the difference of two total energies (ΔSCF), without and with a whole core hole. Its electron leaves the cell, the valence electrons relax, and the atoms and the other core electrons are held. The hole has no spin, and there is no spin–orbit coupling. Such an energy holds a constant of the PAW file, so only its shift is given, from a reference in the same supercell. Our own code aligns each cell with the perfect one by its far atoms' core levels, and takes out the potential of a charged defect's images, as Kumagai and Oba's point charges (Phys. Rev. B 89, 195205) in the crystal's calculated static permittivity. Bader charges are from critic2, with the smooth valence density summed in the whole density's basins, so they can differ from all-electron ones. The warm-ups start from neutral atoms' density, which in a charged cell draws a harmless warning from VASP's mixer (BRMIX).", "definitions": "A positive shift is to a higher binding energy. It's that between two peaks of one sample, with one Fermi level, in the limit of few defects. A defect that moves the Fermi level also moves all the peaks together, which isn't counted. A charged defect's own potential is counted, with no screening by free carriers or by a nearby defect of the other sign. The initial-state part is from the Kohn–Sham core level in the ground state, and the screening part is the rest, which is negative where the electrons screen the hole better than at the reference. The final state is the one that an SCF with a closed shell reached, and there are no satellites, widths or intensities. Few atoms lie beside a dilute defect, so a shift doesn't show that its peak could be seen. A small v is a vacancy.", "lab_check": "This method missed its lab check, whose mark was a mean miss of 25%. On 36 shifts of a host's atom with one or two known bonds changed, r²SCAN's mean miss was 0.63 eV, or 56% of the measured shifts' mean size (59% in HSE06 and 52% in PBEsol). Of the 34 that were measured at 0.3 eV or more, it gave 33 the right sign and 1 almost no shift, but it gave the smaller shift of Si–H in silicon the wrong sign. All are lines of O, C, Si, Ge or As, so no metal's line was checked, and none was measured at a lone defect in a bulk crystal. They are of the same bond at a surface, at an interface or in a film, where its strain, screening and charge differ. Our shift was too large in 13 of the 14 where our defect was charged (mostly O–H), and too small in 15 of the 22 where it was neutral. On 6 shifts between two forms of a guest, mostly in heavily doped or implanted samples, r²SCAN's mean miss was 2.55 eV (89%), with every sign right. Most of that miss is from two shifts in SiO₂ between forms of opposite charge, which it made about 2.5 times too large.", "known_error": "In our tests in r²SCAN, a cell about twice as large moved 35 shifts at 16 charged defects by a mean 0.02 eV (1.5% of their mean size) and at most 0.08, and 12 shifts at 6 neutral ones by a mean 0.04 eV (6%) and at most 0.15, at a deep defect in silicon. A cutoff of 600 eV with harder PAW files for the light elements moved 20 shifts by a mean 0.01 eV (0.7%). Like atoms' core levels in the perfect cells differ by up to 0.04 eV, and mostly by under 0.01, so a shift of under 0.1 eV means little. Searching 61 defects again, with three times the random moves, found a lower state at 7 of their 183 stable charges (4%).", "notes": ["In our test on one pair of gas molecules, the frozen core of this PAW file for Mo made the Mo 3d shift 7% larger than all-electron ΔSCF's in PySCF."], "lines": [{"line": "Mo 3d", "atom": "Mo1", "which": "the defect's own Mo", "neighbours_in_r²SCAN": "5 Se at 2.49 to 2.53 Å and 2 W at 3.09 Å", "Bader_charge_in_r²SCAN_e": 0.88, "against": "the line of Mo_W(0) in the same crystal", "shift_eV": {"r²SCAN": 0.0, "HSE06": 0.02, "PBEsol": -0.01}, "agreement_between_methods": "The three methods agree that it's within 0.1 eV of zero. They span 0.03 eV.", "parts_in_r²SCAN_eV": {"initial_state": 0.05, "screening": -0.05}, "alignment_and_images_included_in_r²SCAN_eV": -0.08, "reference_sites_in_r²SCAN": [{"neighbours": "6 Se at 2.52 Å", "Bader_charge_e": 0.98}]}, {"line": "Se 3d", "atom": "Se4", "which": "the Se whose bonds the defect changes most, or one of several such, which is on or near a site of its own, 2.5 Å from the nearest part of the defect", "neighbours_in_r²SCAN": "1 Mo at 2.49 Å and 2 W at 2.49 Å", "Bader_charge_in_r²SCAN_e": -0.52, "against": "the line of Se in the perfect crystal", "shift_eV": {"r²SCAN": -0.12, "HSE06": -0.12, "PBEsol": -0.12}, "agreement_between_methods": "The three methods agree on the sign. They span 0.00 eV, or 0% of their mean size.", "parts_in_r²SCAN_eV": {"initial_state": -0.11, "screening": -0.01}, "alignment_and_images_included_in_r²SCAN_eV": -0.08, "reference_sites_in_r²SCAN": [{"neighbours": "3 W at 2.52 Å", "Bader_charge_e": -0.54}]}, {"line": "W 4f", "atom": "W2", "which": "the W whose bonds the defect changes most, or one of several such, which is on or near a site of its own, 2.5 Å from the nearest part of the defect", "neighbours_in_r²SCAN": "5 Se at 2.49 to 2.53 Å and 1 Mo at 3.09 Å", "Bader_charge_in_r²SCAN_e": 0.9, "against": "the line of W in the perfect crystal", "shift_eV": {"r²SCAN": -0.01, "HSE06": 0.02, "PBEsol": -0.02}, "agreement_between_methods": "The three methods agree that it's within 0.1 eV of zero. They span 0.04 eV.", "parts_in_r²SCAN_eV": {"initial_state": 0.05, "screening": -0.06}, "alignment_and_images_included_in_r²SCAN_eV": -0.08, "reference_sites_in_r²SCAN": [{"neighbours": "6 Se at 2.52 Å", "Bader_charge_e": 1.08}]}], "structure_in_r²SCAN": {"shape": "One Mo lies on a 6-fold site of W, with 5 Se at 2.49 to 2.53 Å and 2 W at 3.09 Å. A 3-fold site of Se is empty, 2.47 Å from the Mo.", "largest_force_eV_per_Å": 0.02, "triplet_above_the_closed_shell_at_this_structure_and_k_point_eV": 0.9, "nearest_and_most_shifted_atoms": {"columns": "atom, x, y and z (Å from the defect's middle), Bader charge (e), and initial-state shift (eV; Mo 3d, Se 3d and W 4f) from its own site in the perfect crystal, or for one of the defect's own atoms from its reference", "rows": ["Mo1 0.773 -0.445 0.857 +0.88 +0.05", "W2 -2.313 -0.434 0.870 +0.90 +0.05", "W3 -0.779 2.227 0.867 +0.92 +0.05", "Se4 -0.764 0.446 2.604 -0.52 -0.11", "Se5 2.491 0.425 2.478 -0.51 +0.08", "Se6 0.884 -2.366 2.480 -0.51 +0.08", "Se7 2.417 0.444 -0.847 -0.55 -0.02", "Se8 0.829 -2.318 -0.845 -0.55 -0.02", "Se9 -2.356 -2.301 -0.836 -0.56 +0.01", "Se10 0.814 3.194 -0.842 -0.56 +0.01", "Se11 -3.952 0.448 -0.840 -0.56 +0.01", "Se12 -2.365 3.206 -0.842 -0.56 +0.01", "W13 -0.760 -3.309 0.821 +1.08 +0.04", "W14 2.486 2.318 0.815 +1.07 +0.04", "W15 4.131 -0.500 0.788 +1.08 +0.00", "W16 2.504 -3.331 0.790 +1.08 -0.01", "Se17 -2.411 -2.362 2.486 -0.52 +0.09", "Se18 0.843 3.276 2.481 -0.52 +0.09", "Se19 -4.032 0.428 2.490 -0.52 +0.10", "Se20 -2.384 3.287 2.487 -0.52 +0.10"]}, "references": {"Mo_W(0)": "One Mo lies on a 6-fold site of W, with 6 Se at 2.52 Å."}, "primitive_cell_Å": ["3.2820 0.0000 0.0000", "-1.6410 2.8423 0.0000", "0.0000 0.0000 12.9600"], "supercell_matrix": [[0, -4, 0], [1, 0, 1], [-5, -3, 0]], "nearest_image_Å": 13.1}, "run_times": ["r²SCAN relaxation in VASP, with core levels and a triplet's single point, 2 runs (119 to 120 atoms): 531 to 707 s each on 16 vCPUs (AMD EPYC).", "r²SCAN relaxation of the perfect cell in VASP, with core levels (120 atoms): 341 s on 16 vCPUs (AMD EPYC).", "r²SCAN single point in VASP, and its Bader charges in critic2, 3 runs (119 to 120 atoms): 134 to 200 s each on 16 vCPUs (AMD EPYC, Intel Xeon).", "r²SCAN single points without a core hole and with each, in VASP, from a semilocal warm-up, 4 runs (119 to 120 atoms): 311 to 859 s each on 16 vCPUs (AMD EPYC, Intel Xeon).", "HSE06 single point without a core hole, in VASP, from a semilocal warm-up, 3 runs (119 to 120 atoms): 1,001 to 1,181 s each on 16 vCPUs (AMD EPYC, Intel Xeon).", "HSE06 single point with a core hole, in VASP, from a semilocal warm-up, 6 runs (119 to 120 atoms): 879 to 1,216 s each on 16 vCPUs (AMD EPYC, Intel Xeon).", "PBEsol single points without a core hole and with each, in VASP, from a semilocal warm-up, 4 runs (119 to 120 atoms): 219 to 390 s each on 16 vCPUs (AMD EPYC, Intel Xeon).", "PBEsol single point without a core hole, in VASP, from a semilocal warm-up (120 atoms): 109 s on 16 vCPUs (AMD EPYC)."]}